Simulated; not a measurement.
{"formula": "KPbAsF6", "space_group": "P3", "property": "effective masses", "method": {"name": "r²SCAN+rVV10 without spin–orbit coupling or phonons, as the bare bands' conductivity masses, averaged over each edge's carriers at 300 K", "program": "The DFT code and BoltzTraP2 26.3.1"}, "notes": ["A carrier's mass is the harmonic mean over directions.", "The distance to the next band is the least at one k-point, among the states within 0.1 eV of the edge.", "Spin–orbit coupling on its heavy atoms can change the masses markedly.", "Coordinates of k are in the reciprocal axes of the conventional cell.", "The remaining notes are on the crystal's structure and ground state.", "Without spin–orbit coupling, the gap in r²SCAN+rVV10 of a halide of Tl or Pb is typically about 10% too narrow.", "With spin–orbit coupling a gap in r²SCAN+rVV10 is usually too narrow, so it needn't be nearer the real one than the gap without."], "caution": "Some of these results are doubtful; see the notes after them.", "values": {"electron_mass_mₑ": 1.2, "electron_masses_by_direction_mₑ": {"in the ab plane": 1.5, "along c": 0.92}, "electron_density_of_states_mass_mₑ": 2.0, "effective_density_of_conduction_states_at_300_K_per_cm3": 7.3e+19, "conduction_bottom_at": "near k = (0.33, 0.33, 0.01)", "distance_to_the_next_conduction_band_eV": 0.42, "hole_mass_mₑ": 4.1, "hole_masses_by_direction_mₑ": {"in the ab plane": 4.5, "along c": 3.5}, "hole_density_of_states_mass_mₑ": 3.8, "effective_density_of_valence_states_at_300_K_per_cm3": 1.9e+20, "valence_top_at": "A", "distance_to_the_next_valence_band_eV": 0.62}, "structure": {"cell": {"a": 6.408, "c": 3.899}, "sites": [["K", "1a", 0, 0, 0], ["Pb", "1b", "1/3", "2/3", 0.3508], ["As", "1c", "2/3", "1/3", 0.5963], ["F", "3d", 0.0657, 0.3978, 0.7495], ["F", "3d", 0.4213, 0.2909, 0.3214]], "relaxed_in": "r²SCAN+rVV10", "starting_structure": "a calculated one from the Alexandria database"}, "ground_state": {"method": "r²SCAN+rVV10", "program": "dft", "energy_above_hull_meV_per_atom": 52, "magnetic_order": "none"}, "notes_on_the_results": {"on_the_method": {"known_error": "We have no test on bands as narrow as its holes', whose masses depend strongly on the functional, and whose real carriers often hop as small polarons."}}, "run_times": {"this_property": ["r²SCAN+rVV10 single point with band energies, 2 runs (9 atoms, 72 k-points): 11 s (bands at 1 k-point) and 14 s (bands at 74 k-points) on 4 vCPUs (Intel Xeon).", "r²SCAN+rVV10 single point with band energies, 4 runs (9 atoms, 72 k-points): from 7 s (bands at 288 k-points) to 16 s (bands at 320 k-points) on 16 vCPUs, summing to 44 s.", "BoltzTraP2, band interpolation and Boltzmann transport (9 atoms, 2 bands, 572 irreducible k-points): 5 s on 4 vCPUs (AMD EPYC).", "Together these used 14 vCPU-minutes."]}}